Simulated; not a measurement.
{"title": "Diffusion of W through PtAl₂, by Al vacancies", "series": ["Guests in PtAl₂, on the Al site", "W in intermetallic compounds, on a host atom's site"], "method": "Plane-wave PAW DFT in our DFT code, in a neutral periodic cell of the ideal crystal, of fixed size, at 0 K, with no zero-point energy or spin–orbit coupling. The learned potential PET-OMat-S 1.0 proposed starting structures, and gives none of the values. r²SCAN relaxed them with quicker settings: a 2×2×2 k-mesh, a smearing of 0.2 eV, coarser grids, larger cores for a host's late metals, and plane waves that fade out around 390 eV. r²SCAN's energies are single points at those structures, on a 6×6×6 mesh (interpolated from a coarser one) with that cutoff at 570 eV and a search for lower electronic and magnetic states, and are extrapolated from a smearing of 0.1 eV to none. PBEsol, RPBE and optB86b-vdW gave single points on the coarse mesh, with spin only where r²SCAN has moments and with those structures stretched to each one's own lattice, and take r²SCAN's correction for the mesh.", "search": "The potential found 13 forms and tried 75 paths between them. r²SCAN then made 18 relaxations, screened the saddles that could matter by single points, and made 8 climbing-image elastic bands, from bent starts. No saddle's vibrations were calculated. The search allows one vacancy, within 5.4 Å of the guest, and at most one host atom on a wrong site, so it leaves out clusters of vacancies. This is diffusion through the perfect lattice, while in a real film grain boundaries are often much faster.", "definitions": "The migration barrier is the highest saddle of the lowest path found on which the guest can travel without end, over the defect's lowest form. The pair has to travel as a whole, so the vacancy must also get round the guest, or leave it and come back. A binding energy is positive where the two attract. The activation energies are the highest saddle over the lone guest on its site, with and without the cost of making the vacancy, and hold at low temperature while few guests are paired. But where a vacancy costs less than the binding energy, most guests on these sites are paired in equilibrium, so the one with equilibrium vacancies counts from the pair, and equals the migration barrier. Clusters aren't allowed for. A guest that prefers another sort of site has to pay that difference too. A removed host atom goes to a reservoir at either of two limits. Each is where the host meets that pure element (face-centred cubic Pt; face-centred cubic Al) or, if that comes first, where the other element's vacancies cost nothing. Each method has its own limits, which are named as in r²SCAN. These are outer bounds, which ignore antisites, the host's other compounds and any that the guest would form. A relaxation volume is by how much the defect would swell a free crystal, and directions are on the conventional cell's three axes.", "known_errors": "Against measurements, the main method's activation energies with equilibrium vacancies, taken at a pure element's chemical potential or midway between the two and not at these records' narrower limits, were 51% off on average (2.25 eV, and at worst 101% too high, for Mo in MoSi₂) for 10 cases in TiC, ZrC, NbC, NiAl, MoSi₂, TiSi₂, CoSi₂ and TiN, and 9 were too high. That misses our mark for the values. The other functionals erred alike. The cell's size and the search's limits explain a part. The rest, which wasn't tested, is probably that real samples are off stoichiometry, and diffuse by clusters of defects or along boundaries. So diffusion in a real film may be many decades faster. The barrier wasn't checked apart from the other terms. In tests, a final mesh 1.6 times as dense moved 9 barriers by 0.01 eV on average (0.4% of their size, and 0.03 eV at most), and 21 vacancies' formation energies by 0.03 eV on average (1.4% of their size, and 0.13 eV at most). Cells of twice the size moved 14 barriers by 0.09 eV on average (3.0% of their size, and 0.39 eV at most), and 12 vacancies' formation energies by 0.07 eV on average (2.3% of their size, and 0.29 eV at most). VASP in our DFT code's place moved 7 barriers by 0.01 eV on average (0.3% of their size, and 0.02 eV at most), and 4 vacancies' formation energies by 0.01 eV on average (0.3% of their size, and 0.02 eV at most). The search can miss a lower path or form. Of 53 routes that a test searched again, twice as hard and with other potentials, 4 ended with a saddle or a resting form over 0.1 eV lower, and 2 with one that much higher, by up to 23% of the barrier. Binding energies are less sure in proportion. The denser mesh moved 7 of them by 0.03 eV on average (9% of their size, and 0.06 eV at most), and the larger cells moved 10 by 0.04 eV (10%, and 0.14 eV at most).", "host": {"name": "PtAl₂", "structure": "fluorite", "space_group": "Fm-3m (225)", "r²SCAN lattice constants, Å": [5.906, 5.906, 5.906], "r²SCAN bulk modulus, GPa": 141, "supercell": "96 sites, at least 11.81 Å from their images", "formation energy, eV per atom": {"r²SCAN": -0.97, "PBEsol": -0.87, "RPBE": -0.88, "optB86b-vdW": -0.88}, "r²SCAN mean Bader charges, e": {"Pt": -4.03, "Al": 2.02}, "r²SCAN chemical potentials, in eV from the pure elements'": {"Pt-rich": {"Pt": 0.0, "Al": -1.45}, "Al-rich": {"Pt": -2.9, "Al": 0.0}}}, "values": {"migration barrier, eV": {"r²SCAN": 1.69, "PBEsol": 1.62, "RPBE": 1.53, "optB86b-vdW": 1.54}, "vacancy's formation energy, eV": {"against pure Al": {"r²SCAN": 2.47, "PBEsol": 2.51, "RPBE": 2.12, "optB86b-vdW": 2.34}, "Pt-rich": {"r²SCAN": 1.02, "PBEsol": 1.21, "RPBE": 0.8, "optB86b-vdW": 1.01}, "Al-rich": {"r²SCAN": 2.47, "PBEsol": 2.51, "RPBE": 2.12, "optB86b-vdW": 2.34}}, "activation energy with equilibrium vacancies, eV": {"Pt-rich": {"r²SCAN": 2.69, "PBEsol": 2.8, "RPBE": 2.33, "optB86b-vdW": 2.55}, "Al-rich": {"r²SCAN": 4.14, "PBEsol": 4.1, "RPBE": 3.65, "optB86b-vdW": 3.87}}, "binding energy of the lowest pair, eV": {"r²SCAN": 0.02, "PBEsol": 0.02, "RPBE": 0.0, "optB86b-vdW": 0.01}, "activation energy at a fixed concentration of vacancies, eV": {"r²SCAN": 1.67, "PBEsol": 1.59, "RPBE": 1.53, "optB86b-vdW": 1.53}, "r²SCAN binding energy of a pair 5.11 Å apart, eV": 0.02, "the path's highest hop that moves the guest": {"in which": "the guest moves 2.28 Å", "its top over the lowest pair, eV": {"r²SCAN": 1.69, "PBEsol": 1.62, "RPBE": 1.53, "optB86b-vdW": 1.54}}, "directions": "That barrier is for travel in all three dimensions.", "agreement": "r²SCAN, PBEsol, RPBE and optB86b-vdW put the migration barrier from 1.53 to 1.69 eV, a spread of 9% of r²SCAN's value."}, "rates": {"about": "Each is log₁₀ of a rate in s⁻¹, as ν exp(−E/kT) with that functional's energy. ν is 2.9 THz, the frequency in a sine-shaped well of the limiting hop's r²SCAN height, length and mass. That leaves out the entropy and the number of equivalent hops, which can add two or more decades, and an error of 0.1 eV is 0.75 decades at 400 °C.", "one pair's passages over the highest saddle": {"100 °C": {"r²SCAN": -10.3, "PBEsol": -9.4, "RPBE": -8.2, "optB86b-vdW": -8.4}, "400 °C": {"r²SCAN": -0.2, "PBEsol": 0.4, "RPBE": 1.0, "optB86b-vdW": 0.9}, "800 °C": {"r²SCAN": 4.5, "PBEsol": 4.9, "RPBE": 5.3, "optB86b-vdW": 5.2}}}, "the lowest form, in r²SCAN": {"form": "The guest is on a site of Al, 0.12 Å from its centre. Empty site: Al (5.0 Å from the guest).", "guest's nearest atoms' distances, Å": {"Pt": [2.52, 2.56, 2.56, 2.56], "Al": [2.94, 2.94, 2.94, 3.02, 3.02, 3.02]}, "guest's Bader charge, e": 0.92, "guest's Bader volume, Å³": 17.3, "guest's moment, μB": 0.0, "relaxation volume, Å³": -4.2, "atoms around the guest (x y z from it, Å)": "Pt -1.45 1.45 -1.45; Pt 1.51 1.41 1.51; Pt 1.51 -1.51 -1.41; Pt -1.41 -1.51 1.51; Al -2.94 -0.05 0.05; Al 0.05 2.94 0.05; Al 0.05 -0.05 -2.94; Al 3.02 -0.07 0.07; Al 0.07 -0.07 3.02; Al 0.07 -3.02 0.07"}, "the highest saddle, in r²SCAN": {"on a hop in which": "the guest moves 2.28 Å", "guest's nearest atoms' distances, Å": {"Pt": [2.5, 2.51, 2.57], "Al": [2.75, 2.75, 3.22, 3.23]}, "guest's Bader charge, e": 0.62, "guest's Bader volume, Å³": 20.8, "guest's moment, μB": 0.91, "relaxation volume, Å³": -1.9, "atoms around the guest (x y z from it, Å)": "Pt -1.05 -0.68 2.17; Pt 2.17 -0.68 -1.05; Pt -0.91 2.21 -0.92; Al -2.55 0.85 0.57; Al 0.57 0.85 -2.55; Al -2.41 -2.08 0.51; Al 0.52 -2.08 -2.41; Al -2.44 0.82 -2.44"}, "path": {"about": "Energies here are r²SCAN's with the quicker settings, over form A, which is the lowest with the final ones. These hops can be repeated without end, and each round advances the guest by 2.09 Å along [0 1 1] on average.", "forms": {"A": {"energy, eV": 0.0, "form": "The guest is on a site of Al, 0.12 Å from its centre. Empty site: Al (5.0 Å from the guest)."}, "B": {"energy, eV": 0.03, "form": "The guest is on a site of Al, 0.04 Å from its centre. Empty site: Al (4.1 Å from the guest)."}, "C": {"energy, eV": 0.1, "form": "The guest is on a site of Al, 0.05 Å from its centre. Empty site: Al (2.9 Å from the guest)."}, "D": {"energy, eV": 0.11, "form": "The guest lies off the sites, 2.31 Å from the nearest. Empty sites: Al (2.3 Å from the guest), Al (2.3 Å from the guest)."}}, "hops": [{"from": "A", "to": "B", "in which": "an atom of Al moves 2.98 Å", "top, eV": 1.13}, {"from": "B", "to": "C", "in which": "an atom of Al moves 2.91 Å", "top, eV": 1.09}, {"from": "C", "to": "D", "in which": "the guest moves 2.28 Å", "top, eV": 1.72}, {"from": "D", "to": "C", "in which": "the guest moves 2.28 Å", "top, eV": 1.72}, {"from": "C", "to": "B", "in which": "an atom of Al moves 2.91 Å", "top, eV": 1.09}, {"from": "B", "to": "A", "in which": "an atom of Al moves 2.98 Å", "top, eV": 1.13}]}, "run_times": ["r²SCAN relaxation of the perfect supercell, in our DFT code (96 atoms): 54 s on 16 vCPUs (Intel Xeon).", "r²SCAN single points at the full cutoff, on the fine mesh with a search for lower electronic states, and on the coarse mesh, in our DFT code, 6 runs (95 to 96 atoms): 25 to 35 s each on one H100.", "single points in PBEsol, RPBE, optB86b-vdW, in our DFT code, 4 runs (95 to 96 atoms): 12 to 39 s each on one H100.", "relaxations of a reference crystal or molecule in each functional, in our DFT code, 8 runs (1 to 3 atoms): 6 to 15 s each on 8 vCPUs (AMD EPYC).", "a search for forms and paths with the learned potential PET-OMat-S 1.0, which only proposes structures (95 atoms): 850 s on 8 vCPUs (AMD EPYC).", "a stretch of the search for the lowest path, which is many r²SCAN relaxations and elastic bands, in our DFT code (95 atoms): 346 s on one H100.", "a search for single sites' forms with the learned potential PET-OMat-S 1.0, which only proposes structures, 2 runs (95 to 96 atoms): 54 to 190 s each on 4 vCPUs (AMD EPYC, Intel Xeon).", "r²SCAN relaxations of one site, in our DFT code, 2 runs (95 to 96 atoms): 23 to 100 s each on 8 vCPUs (AMD EPYC, AMD EPYC 9755)."]}